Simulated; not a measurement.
{"formula": "Pd5Au6Sn", "space_group": "Immm", "property": "Mössbauer parameters", "of": {"nucleus": "119Sn"}, "method": {"name": "r²SCAN", "program": "dft", "known_error": "In our tests its isomer shifts missed 27 measured ones by 0.12 mm/s on average, and its splittings were typically a quarter off, and too large for tin(II)."}, "notes": ["The parameters are for atoms at rest. Velocities are for the γ ray of 23.87 keV. The splitting has the sign of eQVzz, for the excited level's tabulated quadrupole moment Q of −132 mb (Stone, IAEA, INDC(NDS)-0833, 2021).", "The isomer shift is against CaSnO₃ or SnO₂, from the density at the nucleus by a straight line that is fitted to the measured shifts of 27 sites. How well it ranks similar crystals hasn't been tested.", "Spin–orbit coupling is left out, which can move the gradients at and beside Au and Sn. In our tests it moved some heavy elements' by next to nothing, and Bi's in Bi₂Se₃ by over half."], "values": {"sites": {"Sn": {"isomer_shift_mm_per_s": 1.72, "quadrupole_splitting_mm_per_s": -1.21, "Vzz_1e21_V_per_m2": 14.5, "asymmetry": 0.14, "Vzz_axis": "along b"}}}, "structure": {"cell": {"a": 4.107, "b": 8.182, "c": 11.899}, "sites": [["Pd", "2a", 0, 0, 0], ["Pd", "4i", 0, 0, 0.349], ["Pd", "4j", 0.5, 0, 0.1755], ["Au", "4h", 0, 0.2712, 0.5], ["Au", "8l", 0, 0.2404, 0.1692], ["Sn", "2d", 0.5, 0, 0.5]], "relaxed_in": "r²SCAN", "starting_structure": "a calculated one from the Alexandria database"}, "ground_state": {"method": "r²SCAN", "program": "dft", "energy_above_hull_meV_per_atom": 60, "magnetic_order": "none"}, "notes_on_the_results": {"notes": ["By Löwdin's projections, Sn's valence shell holds 1.48 s and 2.72 p electrons, of which the p orbital along the axis of Vzz holds 0.86 electrons, and the two across it 0.93 each on average. These counts move charge from anions to cations, so they compare only between sites with like neighbours, and to about 0.03 electron. In our tests an imbalance of under 0.2 electron followed the gradient poorly. In a few test crystals an s electron was worth about +3.6 mm/s of shift, and a p electron −0.4."]}, "run_times": {"this_property": ["r²SCAN single point with electric field gradients (12 atoms, 1,080 k-points): 39 s on 16 vCPUs (Intel Xeon).", "r²SCAN single point with electric field gradients (12 atoms, 432 k-points): 73 s on 4 vCPUs (Intel Xeon).", "r²SCAN single point (12 atoms, 432 k-points): 95 s on 4 vCPUs (Intel Xeon).", "Together these used 22 vCPU-minutes."]}}